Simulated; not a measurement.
{"formula": "CaCuN", "space_group": "P4_2/mmc", "property": "spin–orbit splittings at the band edges", "method": {"name": "r²SCAN with spin–orbit coupling", "program": "dft", "known_error": "In our tests on 11 semiconductors with no atom heavier than tellurium, r²SCAN's split-off energies were typically 5% under the measured ones (in Carrier and Wei, arXiv:cond-mat/0403409), while its gaps are usually too narrow, and its spin splittings have had only one test against measurement (Sakano et al., arXiv:1205.3005)."}, "notes": ["The bands, and so the gap, were made self-consistent with spin–orbit coupling, with no atom moved.", "The crystal has an inversion, which with time reversal keeps every level twofold, so no band's spins are split."], "caution": "The crystal's structure or ground state is in some doubt; see the notes after the results.", "structure": {"cell": {"a": 3.667, "c": 6.755}, "sites": [["Ca", "2e", 0, 0, 0.25], ["Cu", "2b", 0.5, 0.5, 0], ["N", "2c", 0, 0.5, 0]], "relaxed_in": "r²SCAN", "starting_structure": "a calculated one from the Alexandria database"}, "values": {"r²SCAN_gap_without_the_coupling_eV": 0.48, "r²SCAN_gap_with_the_coupling_eV": 0.47, "valence_top_at": "R", "conduction_bottom_at": "M", "valence_spin_splitting_meV": 0, "valence_spin_splitting_coefficient_α_eV_Å": 0, "conduction_spin_splitting_meV": 0, "conduction_spin_splitting_coefficient_α_eV_Å": 0}, "ground_state": {"method": "r²SCAN", "program": "dft", "energy_above_hull_meV_per_atom": 0, "magnetic_order": "none"}, "notes_on_the_results": {"notes": ["Without the coupling, the conduction edge at M has three levels within 74 meV. With it, the second pair of levels there lies 82 meV higher than the first, and the third 85 meV higher. The closest fit to one threefold level has a split-off energy of 7.0 meV. That doesn't count as a value, since the fit misses one of the levels by 5.7 meV.", "Without the coupling, the valence edge isn't a threefold level that lies clear of the other bands, so it gets no split-off energy.", "The remaining notes are on the crystal's structure and ground state.", "In r²SCAN, a gap as narrow as this crystal's is often half the real one, or less."]}, "run_times": {"this_property": ["r²SCAN+SOC single point with band energies (6 atoms, 192 k-points, with a search for the band edges over many further k-points): 6 s on 16 vCPUs (AMD EPYC)."]}}